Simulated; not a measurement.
{"formula": "ZnSn0.75Si0.25P2", "space_group": "I-42d", "property": "random alloy", "of": {"alloy": "ZnSn1-xSixP2", "x": 0.25}, "method": {"name": "r²SCAN on a special quasirandom cell of 128 atoms, at 0 K and without the entropy of mixing; the gap is HSE06's without spin–orbit coupling, self-consistent on one k-point, plus what a dense mesh adds in the end members, and with degenerate band edges averaged", "program": "The DFT code, and icet 4.0 for the arrangement", "known_error": "In our tests on 14 alloys of tetrahedral semiconductors, the gap (with spin–orbit coupling, where that was calculated) was on average 0.2 eV narrower than the measured one (mostly at low temperature); and outside the nitrides the bowing was on average 0.1 eV off, and usually too small."}, "notes": ["The gap with spin–orbit coupling is HSE06's, less the 0.02 eV that the coupling takes from the end members' gaps in r²SCAN, in proportion.", "The distances are means over each shared site's 4 nearest atoms.", "The formation energy is relative to hcp Zn, diamond Si, grey Sn and black P (measured enthalpies usually start from red P or else from white P, which lies higher).", "Our list of phases has no other structure of this formula, so none was compared.", "Coordinates of k are in the reciprocal axes of the conventional cell."], "structure": {"cell": {"a": 5.58, "c": 11.123}, "sites": [["Zn", "4a", 0, 0, 0], [{"Sn": 0.75, "Si": 0.25}, "4b", 0, 0, 0.5], ["P", "8d", 0.2379, 0.25, 0.125]], "relaxed_in": "r²SCAN", "starting_structure": "one between the relaxed ZnSnP2 and ZnSiP2, both begun in the structure of ZnSnP2, which is a calculated one from the Materials Project"}, "values": {"band_gap_eV": 1.94, "band_gap_with_spin_orbit_eV": 1.92, "gap_type": "indirect", "valence_top_at": "Γ", "conduction_bottom_at": "near k = (0.07, 0, 1)", "least_direct_gap_eV": 2.02, "gaps_to_the_conduction_edge_at_other_points_eV": {"zone-boundary point k = (0.5, 0.5, 0)": 2.06}, "bowing_at_this_x_eV": 0.44, "end_members_gaps_in_this_structure_eV": {"ZnSnP2": 1.68, "ZnSiP2": 1.98}, "mixing_energy_meV_per_atom": 13.3, "interaction_parameter_eV_per_shared_site": 0.284, "formation_energy_eV_per_atom": -0.294, "density_g_per_cm3": 4.28, "volume_Å3_per_atom": 21.65, "volume_above_vegards_law_percent": 0.0, "mean_nearest_neighbour_distances_Å": {"Sn–P": 2.51, "Si–P": 2.29}}, "ground_state": {"method": "r²SCAN", "program": "dft", "energy_above_hull_meV_per_atom": 13}, "notes_on_the_results": {"notes": ["The bowing is of the gap from Γ to near k = (0.07, 0, 1), which is 1.99 eV in ZnSnP2 and 2.13 in ZnSiP2.", "The structure is the supercell's average, in ZnSnP2's symmetry, and the atoms lie up to 0.24 Å from its sites. A learned potential took the relaxation's first steps, and DFT finished it."]}, "run_times": {"this_property": ["r²SCAN single point, 8 runs (8 atoms): from 5 s (32 k-points) to 12 s (128 k-points) on 4 vCPUs, summing to 70 s.", "r²SCAN relaxation, 3 runs (8 atoms): from 7 s (36 k-points, 5 steps) to 11 s (75 k-points, 5 steps) on 4 vCPUs, summing to 26 s.", "r²SCAN relaxation (128 atoms, 2×2×2 k-mesh, 4 steps): 2.8 min on 16 vCPUs (AMD EPYC).", "r²SCAN single point with band energies, 6 runs (8 atoms): from 6 s (16 k-points, bands at 5 k-points) to 11 s (75 k-points, bands at 16 k-points) on 4 vCPUs, summing to 54 s.", "r²SCAN single point with band energies (128 atoms, 1 k-point, bands at 10 k-points): 2.5 min on 16 vCPUs (AMD EPYC).", "r²SCAN+SOC single point with band energies, 3 runs (8 atoms): from 11 s (32 k-points, bands at 9 k-points) to 21 s (16 k-points, bands at 5 k-points) on 4 vCPUs, summing to 47 s.", "The learned potential PET-MAD, first guess at the structure, which DFT may not use (8 atoms): 16 s on 4 vCPUs (AMD EPYC).", "The learned potential PET-MAD, relaxations of the shaken end members, with the choice of their supercell (128 atoms): 62 s on 4 vCPUs (Intel Xeon).", "HSE06 single point with band energies, 4 runs (8 atoms, bands at 5 k-points): from 15 s to 51 s (both of those: 75 k-points) on 16 vCPUs (AMD EPYC), summing to 1.8 min.", "icet and the learned potential PET-MAD, search for a special quasirandom structure, and its relaxation to start DFT from (128 atoms): 50 s on 4 vCPUs (Intel Xeon).", "HSE06 single point with unfolded bands (128 atoms, 1 k-point, bands at 4 k-points): 37 min on 32 vCPUs (AMD EPYC).", "Together these used 22 vCPU-hours.", "Of these, the runs added for a random alloy's supercell (methods run: r²SCAN, a learned potential, HSE06, r²SCAN+SOC) used 22 vCPU-hours.", "A calculation may also rest on runs that weren't added for it.", "Its runs, timed or not, include those on its pure end members."]}}